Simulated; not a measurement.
{"formula": "C36H30Br2MnO2P2", "space_group": "P1", "property": "electric field gradients and quadrupole couplings", "method": {"name": "r²SCAN+rVV10", "program": "dft", "known_error": "In our tests on 74 crystals, none a known magnet or with a U, 83 quadrupole couplings lay typically 10% from the measured ones, but small ones can be far off, and in four salts with nearly degenerate d orbitals Fe's Mössbauer splittings were mostly 1.6 to 3 times too large."}, "notes": ["The gradients are for atoms at rest. Vzz is the tensor's principal value of largest size. A coupling is the size of eQVzz/h, for the isotope's tabulated quadrupole moment Q (Stone, IAEA, INDC(NDS)-0833, 2021). A site's number counts its element's sites in the structure's order.", "The gradients are those of the magnetic state, whose order, uneven filling of the orbitals or slight distortion can give a site a gradient or an asymmetry that the structure's symmetry forbids. Where it makes a site's atoms differ, the largest is given. An NQR line leaves out the hyperfine field of that order, which would split it.", "Our tests had no ²H. Where water or a CH₃, NH₃ or NH₄ group turns, a measured coupling is an average, and can be far smaller.", "The remaining notes are on the crystal's structure and ground state.", "Without a U, the gap in r²SCAN+rVV10 of a compound with moments on an open d shell can be several times too narrow.", "r²SCAN+rVV10 can choose the wrong magnetic order, or give one to a crystal that really has none."], "caution": "The crystal's structure or ground state is in some doubt; see the notes after the results.", "values": {"sites": {"Mn": {"Vzz_1e21_V_per_m2": 1.8, "asymmetry": 0.28, "isotope": "55Mn", "quadrupole_coupling_size_MHz": 14.4, "highest_NQR_line_MHz": 4.24}, "H1": {"Vzz_1e21_V_per_m2": 2.84, "asymmetry": 0.05, "isotope": "2H", "quadrupole_coupling_size_MHz": 0.196, "highest_NQR_line_MHz": 0.15}, "H2": {"Vzz_1e21_V_per_m2": 2.83, "asymmetry": 0.07, "isotope": "2H", "quadrupole_coupling_size_MHz": 0.196, "highest_NQR_line_MHz": 0.15}, "H3": {"Vzz_1e21_V_per_m2": 2.86, "asymmetry": 0.05, "isotope": "2H", "quadrupole_coupling_size_MHz": 0.197, "highest_NQR_line_MHz": 0.151}, "H4": {"Vzz_1e21_V_per_m2": 2.77, "asymmetry": 0.05, "isotope": "2H", "quadrupole_coupling_size_MHz": 0.192, "highest_NQR_line_MHz": 0.146}, "H5": {"Vzz_1e21_V_per_m2": 2.87, "asymmetry": 0.07, "isotope": "2H", "quadrupole_coupling_size_MHz": 0.199, "highest_NQR_line_MHz": 0.152}, "H6": {"Vzz_1e21_V_per_m2": 2.85, "asymmetry": 0.05, "isotope": "2H", "quadrupole_coupling_size_MHz": 0.197, "highest_NQR_line_MHz": 0.15}, "H7": {"Vzz_1e21_V_per_m2": 2.79, "asymmetry": 0.05, "isotope": "2H", "quadrupole_coupling_size_MHz": 0.193, "highest_NQR_line_MHz": 0.147}, "H8": {"Vzz_1e21_V_per_m2": 2.9, "asymmetry": 0.05, "isotope": "2H", "quadrupole_coupling_size_MHz": 0.2, "highest_NQR_line_MHz": 0.153}, "H9": {"Vzz_1e21_V_per_m2": 2.83, "asymmetry": 0.08, "isotope": "2H", "quadrupole_coupling_size_MHz": 0.196, "highest_NQR_line_MHz": 0.15}, "H10": {"Vzz_1e21_V_per_m2": 2.77, "asymmetry": 0.04, "isotope": "2H", "quadrupole_coupling_size_MHz": 0.191, "highest_NQR_line_MHz": 0.145}, "H11": {"Vzz_1e21_V_per_m2": 2.8, "asymmetry": 0.06, "isotope": "2H", "quadrupole_coupling_size_MHz": 0.194, "highest_NQR_line_MHz": 0.148}, "H12": {"Vzz_1e21_V_per_m2": 2.91, "asymmetry": 0.06, "isotope": "2H", "quadrupole_coupling_size_MHz": 0.201, "highest_NQR_line_MHz": 0.154}, "H13": {"Vzz_1e21_V_per_m2": 2.84, "asymmetry": 0.05, "isotope": "2H", "quadrupole_coupling_size_MHz": 0.196, "highest_NQR_line_MHz": 0.15}, "H14": {"Vzz_1e21_V_per_m2": 2.8, "asymmetry": 0.07, "isotope": "2H", "quadrupole_coupling_size_MHz": 0.193, "highest_NQR_line_MHz": 0.148}, "H15": {"Vzz_1e21_V_per_m2": 2.81, "asymmetry": 0.07, "isotope": "2H", "quadrupole_coupling_size_MHz": 0.194, "highest_NQR_line_MHz": 0.149}, "H16": {"Vzz_1e21_V_per_m2": 2.86, "asymmetry": 0.06, "isotope": "2H", "quadrupole_coupling_size_MHz": 0.197, "highest_NQR_line_MHz": 0.151}, "H17": {"Vzz_1e21_V_per_m2": 2.87, "asymmetry": 0.06, "isotope": "2H", "quadrupole_coupling_size_MHz": 0.199, "highest_NQR_line_MHz": 0.152}, "H18": {"Vzz_1e21_V_per_m2": 2.88, "asymmetry": 0.06, "isotope": "2H", "quadrupole_coupling_size_MHz": 0.199, "highest_NQR_line_MHz": 0.152}, "H19": {"Vzz_1e21_V_per_m2": 2.85, "asymmetry": 0.07, "isotope": "2H", "quadrupole_coupling_size_MHz": 0.197, "highest_NQR_line_MHz": 0.151}, "H20": {"Vzz_1e21_V_per_m2": 2.9, "asymmetry": 0.06, "isotope": "2H", "quadrupole_coupling_size_MHz": 0.2, "highest_NQR_line_MHz": 0.153}, "H21": {"Vzz_1e21_V_per_m2": 2.85, "asymmetry": 0.05, "isotope": "2H", "quadrupole_coupling_size_MHz": 0.197, "highest_NQR_line_MHz": 0.15}, "H22": {"Vzz_1e21_V_per_m2": 2.82, "asymmetry": 0.07, "isotope": "2H", "quadrupole_coupling_size_MHz": 0.195, "highest_NQR_line_MHz": 0.15}, "H23": {"Vzz_1e21_V_per_m2": 2.87, "asymmetry": 0.04, "isotope": "2H", "quadrupole_coupling_size_MHz": 0.198, "highest_NQR_line_MHz": 0.151}, "H24": {"Vzz_1e21_V_per_m2": 2.78, "asymmetry": 0.07, "isotope": "2H", "quadrupole_coupling_size_MHz": 0.192, "highest_NQR_line_MHz": 0.148}, "H25": {"Vzz_1e21_V_per_m2": 2.84, "asymmetry": 0.07, "isotope": "2H", "quadrupole_coupling_size_MHz": 0.196, "highest_NQR_line_MHz": 0.15}, "H26": {"Vzz_1e21_V_per_m2": 2.76, "asymmetry": 0.07, "isotope": "2H", "quadrupole_coupling_size_MHz": 0.191, "highest_NQR_line_MHz": 0.147}, "H27": {"Vzz_1e21_V_per_m2": 2.85, "asymmetry": 0.05, "isotope": "2H", "quadrupole_coupling_size_MHz": 0.197, "highest_NQR_line_MHz": 0.15}, "H28": {"Vzz_1e21_V_per_m2": 2.87, "asymmetry": 0.06, "isotope": "2H", "quadrupole_coupling_size_MHz": 0.198, "highest_NQR_line_MHz": 0.152}, "H29": {"Vzz_1e21_V_per_m2": 2.86, "asymmetry": 0.06, "isotope": "2H", "quadrupole_coupling_size_MHz": 0.197, "highest_NQR_line_MHz": 0.151}, "H30": {"Vzz_1e21_V_per_m2": 2.83, "asymmetry": 0.06, "isotope": "2H", "quadrupole_coupling_size_MHz": 0.195, "highest_NQR_line_MHz": 0.15}, "C1": {"Vzz_1e21_V_per_m2": 2.08, "asymmetry": 0.53}, "C2": {"Vzz_1e21_V_per_m2": 1.88, "asymmetry": 0.67}, "C3": {"Vzz_1e21_V_per_m2": 3.09, "asymmetry": 0.12}, "C4": {"Vzz_1e21_V_per_m2": 3.08, "asymmetry": 0.08}, "C5": {"Vzz_1e21_V_per_m2": 3.11, "asymmetry": 0.14}, "C6": {"Vzz_1e21_V_per_m2": 3.28, "asymmetry": 0.05}, "C7": {"Vzz_1e21_V_per_m2": 3.16, "asymmetry": 0.06}, "C8": {"Vzz_1e21_V_per_m2": 3.43, "asymmetry": 0.04}, "C9": {"Vzz_1e21_V_per_m2": 3.17, "asymmetry": 0.14}, "C10": {"Vzz_1e21_V_per_m2": 3.65, "asymmetry": 0.05}, "C11": {"Vzz_1e21_V_per_m2": 3.01, "asymmetry": 0.14}, "C12": {"Vzz_1e21_V_per_m2": 3.18, "asymmetry": 0.03}, "C13": {"Vzz_1e21_V_per_m2": 3.21, "asymmetry": 0.18}, "C14": {"Vzz_1e21_V_per_m2": 3.3, "asymmetry": 0.15}, "C15": {"Vzz_1e21_V_per_m2": 3.02, "asymmetry": 0.09}, "C16": {"Vzz_1e21_V_per_m2": 3.5, "asymmetry": 0.05}, "C17": {"Vzz_1e21_V_per_m2": 3.04, "asymmetry": 0.1}, "C18": {"Vzz_1e21_V_per_m2": 3.0, "asymmetry": 0.13}, "C19": {"Vzz_1e21_V_per_m2": 3.08, "asymmetry": 0.07}, "C20": {"Vzz_1e21_V_per_m2": 3.2, "asymmetry": 0.02}, "C21": {"Vzz_1e21_V_per_m2": 1.95, "asymmetry": 0.68}, "C22": {"Vzz_1e21_V_per_m2": 3.12, "asymmetry": 0.14}, "C23": {"Vzz_1e21_V_per_m2": 3.48, "asymmetry": 0.06}, "C24": {"Vzz_1e21_V_per_m2": 3.16, "asymmetry": 0.12}, "C25": {"Vzz_1e21_V_per_m2": 3.02, "asymmetry": 0.11}, "C26": {"Vzz_1e21_V_per_m2": 1.98, "asymmetry": 0.62}, "C27": {"Vzz_1e21_V_per_m2": 3.13, "asymmetry": 0.15}, "C28": {"Vzz_1e21_V_per_m2": 1.99, "asymmetry": 0.61}, "C29": {"Vzz_1e21_V_per_m2": 3.22, "asymmetry": 0.18}, "C30": {"Vzz_1e21_V_per_m2": 3.44, "asymmetry": 0.07}, "C31": {"Vzz_1e21_V_per_m2": 3.24, "asymmetry": 0.03}, "C32": {"Vzz_1e21_V_per_m2": 3.24, "asymmetry": 0.15}, "C33": {"Vzz_1e21_V_per_m2": 3.15, "asymmetry": 0.06}, "C34": {"Vzz_1e21_V_per_m2": 1.89, "asymmetry": 0.64}, "C35": {"Vzz_1e21_V_per_m2": 3.29, "asymmetry": 0.16}, "C36": {"Vzz_1e21_V_per_m2": 3.2, "asymmetry": 0.16}, "P1": {"Vzz_1e21_V_per_m2": 2.17, "asymmetry": 0.24}, "P2": {"Vzz_1e21_V_per_m2": 1.98, "asymmetry": 0.25}, "O1": {"Vzz_1e21_V_per_m2": 10.4, "asymmetry": 0.02, "isotope": "17O", "quadrupole_coupling_size_MHz": 6.42, "highest_NQR_line_MHz": 1.92}, "O2": {"Vzz_1e21_V_per_m2": 9.73, "asymmetry": 0.09, "isotope": "17O", "quadrupole_coupling_size_MHz": 6.03, "highest_NQR_line_MHz": 1.8}, "Br1": {"Vzz_1e21_V_per_m2": 14.8, "asymmetry": 0.13, "Vzz_axis": "towards a neighbouring Mn", "isotope": "79Br", "quadrupole_coupling_size_MHz": 111, "highest_NQR_line_MHz": 55.5}, "Br2": {"Vzz_1e21_V_per_m2": 14.1, "asymmetry": 0.07, "Vzz_axis": "towards a neighbouring Mn", "isotope": "79Br", "quadrupole_coupling_size_MHz": 105, "highest_NQR_line_MHz": 52.7}}}, "structure": {"cell": {"a": 9.841, "b": 9.89, "c": 10.503, "alpha": 65.22, "beta": 62.78, "gamma": 88.62}, "sites": [["Mn", "1a", 0.0014, 0.0016, 0.0027], ["H", "1a", 0.0116, 0.7493, 0.852], ["H", "1a", 0.016, 0.6155, 0.4692], ["H", "1a", 0.06, 0.1557, 0.5597], ["H", "1a", 0.125, 0.6913, 0.1785], ["H", "1a", 0.1608, 0.23, 0.2709], ["H", "1a", 0.197, 0.4993, 0.0799], ["H", "1a", 0.1579, 0.9046, 0.2771], ["H", "1a", 0.1629, 0.964, 0.4815], ["H", "1a", 0.2469, 0.3483, 0.7133], ["H", "1a", 0.2793, 0.7296, 0.8005], ["H", "1a", 0.2955, 0.2295, 0.0437], ["H", "1a", 0.4001, 0.5314, 0.7249], ["H", "1a", 0.3388, 0.2433, 0.5285], ["H", "1a", 0.3815, 0.8218, 0.1141], ["H", "1a", 0.3781, 0.5198, 0.3583], ["H", "1a", 0.3988, 0.9573, 0.5113], ["H", "1a", 0.4331, 0.2463, 0.1877], ["H", "1a", 0.4478, 0.2639, 0.7661], ["H", "1a", 0.5182, 0.5573, 0.0631], ["H", "1a", 0.5313, 0.5845, 0.8148], ["H", "1a", 0.5635, 0.1283, 0.5296], ["H", "1a", 0.6255, 0.877, 0.346], ["H", "1a", 0.69, 0.82, 0.5557], ["H", "1a", 0.7199, 0.2903, 0.0552], ["H", "1a", 0.7349, 0.3195, 0.6275], ["H", "1a", 0.8203, 0.9977, 0.8017], ["H", "1a", 0.8318, 0.025, 0.5502], ["H", "1a", 0.8317, 0.288, 0.3542], ["H", "1a", 0.8728, 0.5632, 0.1827], ["H", "1a", 0.861, 0.5743, 0.8263], ["C", "1a", 0.0305, 0.3801, 0.5323], ["C", "1a", 0.0447, 0.4499, 0.7684], ["C", "1a", 0.0482, 0.5312, 0.4256], ["C", "1a", 0.0629, 0.6622, 0.8199], ["C", "1a", 0.073, 0.2722, 0.4757], ["C", "1a", 0.1093, 0.5739, 0.2628], ["C", "1a", 0.1323, 0.3151, 0.3132], ["C", "1a", 0.151, 0.4659, 0.2068], ["C", "1a", 0.1964, 0.4376, 0.7412], ["C", "1a", 0.2143, 0.6506, 0.7912], ["C", "1a", 0.2814, 0.5394, 0.7502], ["C", "1a", 0.2585, 0.8944, 0.2952], ["C", "1a", 0.263, 0.9309, 0.4075], ["C", "1a", 0.3847, 0.8479, 0.2033], ["C", "1a", 0.3953, 0.9262, 0.4251], ["C", "1a", 0.4221, 0.2543, 0.9845], ["C", "1a", 0.4555, 0.3139, 0.4517], ["C", "1a", 0.4779, 0.469, 0.3558], ["C", "1a", 0.4989, 0.2628, 0.065], ["C", "1a", 0.5073, 0.2744, 0.8273], ["C", "1a", 0.5152, 0.838, 0.2246], ["C", "1a", 0.5215, 0.8797, 0.3341], ["C", "1a", 0.5824, 0.2488, 0.4521], ["C", "1a", 0.5853, 0.661, 0.952], ["C", "1a", 0.5925, 0.6769, 0.8111], ["C", "1a", 0.6289, 0.5589, 0.2581], ["C", "1a", 0.6608, 0.2888, 0.99], ["C", "1a", 0.6677, 0.7764, 0.9487], ["C", "1a", 0.6692, 0.3038, 0.75], ["C", "1a", 0.6812, 0.8077, 0.6669], ["C", "1a", 0.7325, 0.3384, 0.3555], ["C", "1a", 0.7556, 0.9087, 0.8039], ["C", "1a", 0.7621, 0.9238, 0.6636], ["C", "1a", 0.7465, 0.3104, 0.8313], ["C", "1a", 0.7561, 0.493, 0.2581], ["C", "1a", 0.9781, 0.5635, 0.8063], ["P", "1a", 0.6703, 0.7588, 0.125], ["P", "1a", 0.9516, 0.317, 0.744], ["O", "1a", 0.8284, 0.8316, 0.0817], ["O", "1a", 0.9858, 0.1607, 0.8139], ["Br", "1a", 0.2686, 0.959, 0.8758], ["Br", "1a", 0.9359, 0.0799, 0.2139]], "relaxed_in": "r²SCAN+rVV10", "starting_structure": "a measured one from the Crystallography Open Database"}, "ground_state": {"method": "r²SCAN+rVV10", "program": "dft", "energy_above_hull_meV_per_atom": 155, "magnetic_order": "ferromagnetic", "kind_of_order_is_decided_in_this_method": false}, "notes_on_the_results": {"notes": ["By Löwdin's projections, Br1's p orbital along the axis of Vzz holds 1.81 electrons, and the two across it 1.93 each on average; Br2's p orbital along the axis of Vzz holds 1.80 electrons, and the two across it 1.94 each on average. These counts move charge from anions to cations, so they compare only between sites with like neighbours, and to about 0.03 electron. In our tests an imbalance of under 0.2 electron followed the gradient poorly.", "The remaining notes are on the crystal's structure and ground state.", "Its volume ends 5% smaller than in the measured structure from which it began. The calculation leaves out thermal and zero-point expansion.", "The magnetic order is undecided, since the lowest states are too close to rank with confidence. The spins lie 9.8 Å or more apart and hardly couple, so they would be paramagnetic at all but the lowest temperatures."]}, "run_times": {"this_property": ["r²SCAN+rVV10 single point with electric field gradients (73 atoms, 4×4×4 k-mesh, spin-polarised): 4.8 min on 16 vCPUs (Intel Xeon).", "r²SCAN+rVV10 single point (73 atoms, 4×4×4 k-mesh, spin-polarised): 7.9 min on 16 vCPUs (Intel Xeon).", "Together these used 3.4 vCPU-hours."]}}